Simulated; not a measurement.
{"formula": "U3Ni4P4", "space_group": "Immm", "property": "electric field gradients and quadrupole couplings", "method": {"name": "r²SCAN", "program": "our DFT code", "known_error": "In our tests on 74 crystals, none a known magnet or with a U, 83 quadrupole couplings lay typically 10% from the measured ones, but small ones can be far off, and in four salts with nearly degenerate d orbitals Fe's Mössbauer splittings were mostly 1.6 to 3 times too large."}, "notes": ["The gradients are for atoms at rest. Vzz is the tensor's principal value of largest size. A coupling is the size of eQVzz/h, for the isotope's tabulated quadrupole moment Q (Stone, IAEA, INDC(NDS)-0833, 2021). A site's number counts its element's sites in the structure's order.", "Spin–orbit coupling is left out, which can move the gradients at and beside U. In our tests it moved some heavy elements' by next to nothing, and Bi's in Bi₂Se₃ by over half.", "The gradients are those of the magnetic state, whose order, uneven filling of the orbitals or slight distortion can give a site a gradient or an asymmetry that the structure's symmetry forbids. Where it makes a site's atoms differ, the largest is given. An NQR line leaves out the hyperfine field of that order, which would split it.", "The remaining notes are on the crystal's structure and ground state.", "A partly filled 5f shell has several states in r²SCAN, and a calculation can end in one that is up to 0.1 eV per atom above the lowest, with another gap and another ranking of the magnetic orders. In our tests, r²SCAN's volumes for metals with moments on uranium ran from 4% too small to 7% too large.", "DFT can miss strong correlation in the 5f bands of uranium, so the real states at the Fermi level may be quite different.", "r²SCAN can give a metal moments that are too large, or that the real one lacks, and can choose the wrong order."], "caution": "Some of these results are doubtful; see the notes after them.", "values": {"sites": {"U1": {"Vzz_1e21_V_per_m2": null}, "U2": {"Vzz_1e21_V_per_m2": null}, "Ni1": {"Vzz_1e21_V_per_m2": 1.7, "asymmetry": 0.29, "Vzz_axis": "along c", "isotope": "61Ni", "quadrupole_coupling_size_MHz": 6.67, "highest_NQR_line_MHz": 3.38}, "Ni2": {"Vzz_1e21_V_per_m2": 1.28, "asymmetry": 0.76, "Vzz_axis": "along b", "isotope": "61Ni", "quadrupole_coupling_size_MHz": 5.01, "highest_NQR_line_MHz": 2.74}, "P1": {"Vzz_1e21_V_per_m2": 7.07, "asymmetry": 0.14}, "P2": {"Vzz_1e21_V_per_m2": 1.34, "asymmetry": 0.16}}}, "structure": {"cell": {"a": 3.927, "b": 3.961, "c": 22.409}, "sites": [["U", "2a", 0, 0, 0], ["U", "4j", 0.5, 0, 0.1495], ["Ni", "4i", 0, 0, 0.2493], ["Ni", "4j", 0.5, 0, 0.4044], ["P", "4i", 0, 0, 0.4475], ["P", "4j", 0.5, 0, 0.3044]], "relaxed_in": "r²SCAN", "starting_structure": "a calculated one from the Alexandria database"}, "ground_state": {"method": "r²SCAN", "program": "our DFT code", "energy_above_hull_meV_per_atom": 22, "magnetic_order": "antiferromagnetic", "kind_of_order_is_decided_in_this_method": false}, "notes_on_the_results": {"notes": ["In 10²¹ V/m², Vzz comes out as −8.84 (asymmetry 0.79) at U1 and −1.6 (asymmetry 0.57) at U2. That isn't given as a value, since the f shell may be partly filled, and this calculation can't be relied on for which of its orbitals are filled.", "By Löwdin's projections, Ni1's d orbitals hold 8.86 electrons, and dxy + dx²−y² − (dxz + dyz)/2 − dz² is +0.11, with z along the axis of Vzz; Ni2's d orbitals hold 8.83 electrons, and dxy + dx²−y² − (dxz + dyz)/2 − dz² is −0.11, with z along the axis of Vzz. These counts move charge from anions to cations, so they compare only between sites with like neighbours, and to about 0.03 electron. A positive imbalance makes Vzz more positive, but uneven p orbitals, which aren't counted, often outweigh it.", "The gradient at Ni1 and Ni2 is less sure than the known error says. In our repeats of gradients over 0.3 × 10²¹ V/m² that passed our other checks, our DFT code's and VASP's sizes differed by over a quarter at 17 of 48 sites of Ni and 12 of 44 of Ir, against 4% of all others.", "At P1 and P2, a coarser mesh of k-points may change the gradient by up to a quarter, or by 0.04 × 10²¹ V/m² where it is small.", "The remaining notes are on the crystal's structure and ground state.", "The ground state's moments on uranium are the spins alone, without the orbital moments that spin–orbit coupling brings. The real moments on uranium, and their order, may be quite different, and in many such metals they vanish.", "The magnetic order is undecided, since the lowest states are too close to rank with confidence.", "In its magnetic order, a distortion strains the crystal by up to 0.7% and shifts atoms by up to 0.02 Å, which is averaged out in the structure that is given."]}, "run_times": {"this_property": ["Our DFT code, r²SCAN single point with electric field gradients, 2 runs (22 atoms, spin-polarised): 20 min (270 k-points) and 43 min (576 k-points) on 16 vCPUs (Intel Xeon).", "Our DFT code, r²SCAN single point (22 atoms, 400 k-points, spin-polarised): 23 min on 16 vCPUs (Intel Xeon).", "Together these used 23 vCPU-hours."]}}